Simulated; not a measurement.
{"formula": "SrV2O6", "space_group": "P-31m", "property": "Seebeck coefficient against doping and temperature", "of": {"carriers": "electrons"}, "method": {"name": "Boltzmann equation at a constant relaxation time, on HSE06's bands with spin–orbit coupling, as our own script fitted them to its levels and r²SCAN's", "program": "The DFT code and BoltzTraP2 26.3.1", "known_error": "In our only tests with gaps over 1 eV in r²SCAN, on three oxides and TiCoSb, whose gaps reach 2.2 eV, it fell short of all 14 measured coefficients, typically by a third."}, "notes": ["BoltzTraP2 interpolated the bands from 151 k-points that symmetry leaves distinct, and misses further points near the edges by about 2 meV.", "Each mass is that of one parabolic band with as many electrons and the same conductivity or Seebeck coefficient.", "While one sign of carrier conducts, the coefficient depends on how the relaxation time changes with energy, and not on its length. The second set of values has scattering in proportion to the density of states, which in doped crystals missed measurements by more, nearly always falling short, and sometimes had the wrong sign.", "Doping only moves the Fermi level in the static crystal's bands, which is crude at 10²¹ per cm³. Phonon drag and polarons are left out, and whether the crystal can be so doped or so heated isn't calculated.", "The remaining notes are on the crystal's structure and ground state.", "The gap in r²SCAN is typically 20 to 30% too narrow, by our tests."], "caution": "Some of these results are doubtful; see the notes after them.", "structure": {"cell": {"a": 4.973, "c": 5.33}, "sites": [["Sr", "1a", 0, 0, 0], ["V", "2d", "1/3", "2/3", 0.5], ["O", "6k", 0.3969, 0, 0.2993]], "relaxed_in": "r²SCAN", "starting_structure": "a calculated one from the Open Quantum Materials Database"}, "values": {"net_doping_per_cm3": [1e+18, 1e+19, 1e+20, 1e+21], "seebeck_coefficient_microvolt_per_K": {"300 K": [-700, -502, -303, -110], "600 K": [-760, -562, -363, -167], "900 K": [-793, -595, -396, -198]}, "seebeck_coefficient_with_scattering_by_density_of_states_microvolt_per_K": {"300 K": [-695, -496, -298, -104], "600 K": [-753, -555, -356, -160], "900 K": [-784, -586, -387, -189]}, "seebeck_coefficient_by_axis_microvolt_per_K": {"a": {"300 K": [-700, -502, -303, -110], "600 K": [-760, -562, -363, -167], "900 K": [-793, -595, -396, -198]}, "c": {"300 K": [-762, -564, -366, -169], "600 K": [-830, -632, -433, -229], "900 K": [-877, -681, -483, -283]}}, "conductivity_over_relaxation_time_1e18_per_ohm_m_s": {"300 K": [0.016, 0.16, 1.6, 16], "600 K": [0.016, 0.16, 1.6, 15], "900 K": [0.015, 0.15, 1.5, 15]}, "conductivity_over_relaxation_time_by_axis_1e18_per_ohm_m_s": {"a": {"300 K": [0.024, 0.24, 2.4, 24], "600 K": [0.023, 0.23, 2.3, 23], "900 K": [0.022, 0.22, 2.2, 22]}, "c": {"300 K": [2.8e-05, 0.00028, 0.0029, 0.04], "600 K": [4.7e-05, 0.00047, 0.0048, 0.057], "900 K": [6.4e-05, 0.00064, 0.0065, 0.073]}}, "fermi_level_above_the_conduction_band_bottom_eV": {"300 K": [-0.16, -0.1, -0.04, 0.05], "600 K": [-0.35, -0.23, -0.11, 0.03], "900 K": [-0.56, -0.39, -0.21, 0.0]}, "conductivity_mass_in_electron_masses": {"300 K": [1.8, 1.8, 1.8, 1.8], "600 K": [1.8, 1.8, 1.8, 1.9], "900 K": [1.9, 1.9, 1.9, 1.9]}, "seebeck_mass_in_electron_masses": {"300 K": [5.0, 5.0, 4.9, 4.0], "600 K": [3.9, 3.9, 3.9, 3.6], "900 K": [3.4, 3.4, 3.4, 3.2]}, "highest_power_factor_over_relaxation_time_1e10_W_per_m_K2_s": {"300 K": 22, "600 K": 42, "900 K": 57}, "doping_at_that_power_factor_per_cm3": {"300 K": 5e+20, "600 K": 1e+21, "900 K": 1e+21}, "seebeck_coefficient_at_that_power_factor_microvolt_per_K": {"300 K": -172, "600 K": -170, "900 K": -198}, "gap_of_these_bands_eV": 2.99}, "ground_state": {"method": "r²SCAN", "program": "dft", "energy_above_hull_meV_per_atom": 80, "magnetic_order": "none"}, "notes_on_the_results": {"notes": ["The bands are r²SCAN's, corrected by a fit to HSE06's own levels at 45 k-points. Near the edges the fit misses a point that is left out of it by about 6 meV, on average.", "The bands have a gap of 2.99 eV, against a gap of 1.93 eV in r²SCAN with spin–orbit coupling.", "Within 0.3 eV of their bottom, the conduction bands have minima at a point near k = (0.67, −0.33, 0.42) (2 valleys). Here k is in the reciprocal axes of the conventional cell. Valleys with a barrier of under 15 meV between them count as one.", "The values without an axis are for grains of all orientations side by side. It can conduct under 5% as well along c as it does at best, so the coefficient there is of little use.", "The highest power factor is sought among the dopings of 10¹⁷ to 10²¹ per cm³ that give the coefficient the carriers' own sign, and leave the Fermi level within 0.5 eV of the gap. At 900 K it is still rising at one of those limits.", "The remaining notes are on the crystal's structure and ground state.", "The crystal lies 80 meV per atom above another structure of this formula, a measured one (COD 1540209) in space group Pnma."]}, "run_times": {"this_property": ["r²SCAN+SOC single point with band energies, 2 runs (9 atoms, 96 k-points): 8 s (bands at 55 k-points) and 12 s (bands at 126 k-points) on 16 vCPUs (Intel Xeon).", "r²SCAN+SOC single point with band energies, 2 runs (9 atoms, 96 k-points): 15 s (bands at 9 k-points) and 16 s (bands at 13 k-points) on 4 vCPUs (Intel Xeon).", "Gaussian-process model of a hybrid's correction to the bands, 3 runs: 2 s each on 4 vCPUs (Intel Xeon), summing to 6 s.", "HSE06+SOC single point with band energies, 2 runs (9 atoms, 4×4×4 k-mesh, light settings): 1.7 min (bands at 18 k-points) and 2.1 min (bands at 14 k-points) on 16 vCPUs (Intel Xeon).", "BoltzTraP2, band interpolation and Boltzmann transport (9 atoms, 12 bands, 151 irreducible k-points): 8 s on 4 vCPUs (Intel Xeon).", "BoltzTraP2, band interpolation and search for valleys (9 atoms, 12 bands, 151 irreducible k-points): 3 s on 4 vCPUs (Intel Xeon).", "Together these used 70 vCPU-minutes."]}}